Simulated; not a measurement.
{"formula": "Ti6NiTe2", "space_group": "P-62m", "property": "magnetic ground state among collinear orders", "method": {"name": "r²SCAN", "program": "dft", "known_error": "On metals of V to Ni other than oxides and halides in our tests, it told rightly whether a magnet has a net moment or is an antiferromagnet in 82 of 96, made strong magnets' net moments 14% too large on average, and gave moments to 13 of 22 that have no magnetic order. Its competing phases and elements may have used one too. Put on one zero, their energies agreed within 0.13 meV per atom in nine of ten, but about one magnetic run in fifty ended in another state."}, "notes": ["The values leave out spin–orbit coupling."], "structure": {"cell": {"a": 7.157, "c": 3.521}, "sites": [["Ti", "3f", 0.3985, 0, 0], ["Ti", "3g", 0.7646, 0, 0.5], ["Ni", "1a", 0, 0, 0], ["Te", "2d", "1/3", "2/3", 0.5]], "relaxed_in": "r²SCAN", "starting_structure": "a calculated one from the Open Quantum Materials Database"}, "values": {"magnetic_order": "none", "kind_of_order_is_decided_in_this_method": true, "net_moment_μB_per_formula_unit": 0.0}, "ground_state": {"method": "r²SCAN", "program": "dft", "energy_above_hull_meV_per_atom": 0}, "notes_on_the_results": {"notes": ["No lower state came from starting with parallel or opposed spins. The first, coarse run had moments, which died in the relaxation."]}}